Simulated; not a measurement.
{"formula": "Na2TiF6", "space_group": "P321", "property": "phonon spectrum", "method": {"name": "harmonic phonons by finite displacements in r²SCAN", "program": "The DFT code for the forces and phonopy 4.13 for the dynamical matrices, with our own scripts for the force constants, their interpolation and the sums", "known_error": "In our tests of r²SCAN on insulators without moments, the highest optical frequency at Γ, without any longitudinal shift, was typically 1.3% from the measured one (91 crystals) and the entropy at 298 K 1.2% (62), with nine in ten within about 6 and 4%, but one soft polar mode was 30% too low. Those tests had phonopy's usual interpolation, and not this one, which hasn't been tested against measurement. It's least sure for the softest sound waves, which it can make too stiff or too soft, and so for the displacements, above all in layers, chains or molecules."}, "notes": ["The force constants are from frozen waves at 4 distinct wavevectors, on a superlattice that is at least 10 Å across.", "The LO–TO splitting is from Born charges and ε∞ found by perturbation theory with r²SCAN.", "The optical frequencies at Γ are without the shift of the longitudinal modes.", "The sums over the modes are given whether or not the crystal survives to each temperature, and leave out anharmonicity and thermal expansion.", "An instability between the calculated wavevectors could be missed, as could a weak one to a uniform strain.", "The Debye temperature is that of a Debye spectrum with the same mean frequency, and can lie far from the usual one, which rests on the sound waves.", "The remaining notes are on the crystal's structure and ground state.", "The gap of a halide in r²SCAN is typically 25 to 35% too narrow, by our tests."], "structure": {"cell": {"a": 9.163, "c": 5.076}, "sites": [["Na", "3e", 0.3724, 0, 0], ["Na", "3f", 0.708, 0, 0.5], ["Ti", "1a", 0, 0, 0], ["Ti", "2d", "1/3", "2/3", 0.5001], ["F", "6g", 0.0837, 0.1933, 0.7898], ["F", "6g", 0.1407, 0.5904, 0.7108], ["F", "6g", 0.2252, 0.4728, 0.2897]], "relaxed_in": "r²SCAN", "starting_structure": "a calculated one from the Materials Project"}, "values": {"has_imaginary_modes": false, "highest_frequency_cm-1": 679, "optical_frequencies_at_gamma_cm-1": [51, 57, 66, 66, 76, 76, 85, 97, 97, 107, 107, 107, 112, 116, 116, 134, 154, 154, 156, 163, 163, 171, 171, 176, 176, 187, 187, 191, 194, 206, 206, 212, 214, 214, 221, 223, 223, 227, 242, 242, 246, 253, 267, 270, 270, 275, 276, 276, 284, 288, 288, 316, 316, 321, 321, 324, 335, 335, 359, 359, 471, 471, 475, 475, 482, 482, 542, 547, 554, 554, 573, 599, 602, 611, 626, 626, 634, 634], "highest_longitudinal_frequency_at_gamma_cm-1": 679, "frequencies_at_zone_boundary_cm-1": {"M": [38, 46, 47, 50, 53, 58, 72, 76, 80, 80, 92, 94, 104, 110, 111, 115, 119, 121, 144, 147, 149, 154, 156, 162, 164, 172, 175, 177, 182, 185, 194, 201, 205, 208, 209, 213, 216, 218, 223, 224, 228, 237, 241, 256, 259, 270, 271, 273, 277, 280, 281, 285, 290, 290, 313, 316, 323, 324, 331, 331, 341, 363, 363, 472, 474, 474, 478, 483, 487, 545, 553, 561, 569, 578, 578, 600, 600, 611, 666, 666, 672], "L": [51, 56, 58, 65, 69, 71, 74, 75, 81, 82, 88, 96, 99, 103, 104, 106, 120, 124, 135, 142, 146, 150, 153, 155, 166, 166, 169, 169, 184, 186, 196, 198, 199, 203, 210, 213, 214, 219, 219, 221, 224, 230, 243, 246, 251, 275, 277, 284, 286, 288, 289, 296, 299, 299, 302, 303, 320, 326, 330, 334, 335, 358, 359, 475, 478, 487, 489, 489, 494, 559, 563, 570, 571, 588, 592, 600, 600, 602, 611, 636, 638], "A": [64, 64, 65, 65, 68, 74, 77, 78, 78, 87, 87, 88, 104, 104, 107, 108, 108, 134, 134, 134, 140, 140, 141, 162, 167, 167, 172, 172, 180, 191, 194, 194, 206, 206, 207, 212, 217, 219, 219, 224, 224, 225, 246, 246, 260, 273, 273, 279, 279, 289, 290, 297, 297, 298, 303, 313, 323, 326, 326, 334, 334, 357, 357, 475, 475, 488, 488, 491, 491, 563, 563, 577, 588, 588, 589, 589, 599, 599, 610, 629, 652]}, "dispersion_cm-1": {"(ζ, 0, 0)": {"ζ = 0": [0, 0, 0, 51, 57, 66, 66, 75, 77, 85, 97, 99, 107, 107, 108, 112, 116, 117, 134, 154, 155, 156, 163, 164, 171, 173, 176, 186, 187, 188, 191, 194, 205, 207, 212, 214, 214, 221, 223, 225, 227, 242, 246, 253, 257, 267, 270, 274, 275, 276, 282, 284, 288, 289, 316, 316, 321, 324, 326, 335, 339, 359, 363, 471, 471, 475, 475, 482, 483, 542, 547, 554, 573, 599, 602, 611, 626, 626, 633, 634, 679], "ζ = 1/4*": [24, 26, 45, 51, 55, 61, 64, 77, 77, 83, 93, 95, 106, 109, 111, 115, 117, 120, 136, 144, 154, 159, 163, 166, 167, 170, 176, 178, 185, 189, 192, 198, 205, 207, 210, 212, 217, 219, 223, 225, 227, 240, 243, 256, 257, 268, 271, 274, 275, 279, 282, 282, 289, 291, 314, 316, 322, 324, 328, 334, 340, 361, 363, 471, 472, 475, 476, 482, 484, 544, 549, 559, 569, 596, 599, 599, 601, 611, 654, 656, 677], "ζ = 1/2": [38, 46, 47, 50, 53, 58, 72, 76, 80, 80, 92, 94, 104, 110, 111, 115, 119, 121, 144, 147, 149, 154, 156, 162, 164, 172, 175, 177, 182, 185, 194, 201, 205, 208, 209, 213, 216, 218, 223, 224, 228, 237, 241, 256, 259, 270, 271, 273, 277, 280, 281, 285, 290, 290, 313, 316, 323, 324, 331, 331, 341, 363, 363, 472, 474, 474, 478, 483, 487, 545, 553, 561, 569, 578, 578, 600, 600, 611, 666, 666, 672]}, "(ζ, ζ, 0)": {"ζ = 0": [0, 0, 0, 51, 57, 66, 66, 75, 77, 85, 97, 99, 107, 107, 108, 112, 116, 117, 134, 154, 155, 156, 163, 164, 171, 173, 176, 186, 187, 188, 191, 194, 205, 207, 212, 214, 214, 221, 223, 225, 227, 242, 246, 253, 257, 267, 270, 274, 275, 276, 282, 284, 288, 289, 316, 316, 321, 324, 326, 335, 339, 359, 363, 471, 471, 475, 475, 482, 483, 542, 547, 554, 573, 599, 602, 611, 626, 626, 633, 634, 679], "ζ = 1/3*": [38, 46, 46, 51, 56, 56, 74, 74, 80, 87, 89, 89, 109, 111, 111, 117, 117, 120, 145, 146, 146, 153, 156, 156, 169, 169, 171, 181, 181, 183, 196, 204, 204, 208, 211, 211, 217, 217, 222, 232, 232, 237, 237, 248, 255, 271, 272, 272, 279, 279, 286, 288, 288, 289, 314, 314, 323, 325, 331, 331, 341, 363, 363, 471, 474, 474, 480, 485, 485, 550, 550, 559, 568, 574, 574, 600, 600, 611, 667, 671, 671], "ζ = 1/2": [38, 46, 47, 50, 53, 58, 72, 76, 80, 80, 92, 94, 104, 110, 111, 115, 119, 121, 144, 147, 149, 154, 156, 162, 164, 172, 175, 177, 182, 185, 194, 201, 205, 208, 209, 213, 216, 218, 223, 224, 228, 237, 241, 256, 259, 270, 271, 273, 277, 280, 281, 285, 290, 290, 313, 316, 323, 324, 331, 331, 341, 363, 363, 472, 474, 474, 478, 483, 487, 545, 553, 561, 569, 578, 578, 600, 600, 611, 666, 666, 672]}, "(0, 0, ζ)": {"ζ = 0": [0, 0, 0, 52, 57, 66, 66, 75, 75, 96, 97, 97, 107, 107, 112, 112, 116, 116, 135, 154, 154, 156, 163, 163, 171, 171, 176, 176, 187, 187, 191, 196, 205, 205, 212, 214, 214, 223, 223, 224, 231, 242, 242, 246, 254, 270, 270, 275, 276, 276, 276, 288, 288, 300, 316, 316, 321, 321, 324, 335, 335, 359, 359, 471, 471, 475, 475, 482, 482, 542, 554, 554, 572, 599, 601, 611, 626, 626, 634, 634, 672], "ζ = 1/4*": [37, 39, 55, 63, 66, 67, 67, 71, 82, 91, 96, 100, 102, 105, 109, 109, 115, 123, 133, 134, 149, 150, 156, 159, 163, 165, 173, 180, 186, 194, 194, 197, 203, 207, 209, 216, 217, 218, 223, 224, 224, 233, 238, 249, 259, 272, 272, 273, 279, 281, 286, 292, 293, 297, 309, 316, 321, 325, 325, 333, 336, 356, 360, 471, 472, 480, 483, 485, 486, 555, 557, 560, 595, 600, 600, 607, 608, 610, 614, 614, 666], "ζ = 1/2": [64, 64, 65, 65, 68, 74, 77, 78, 78, 87, 87, 88, 104, 104, 107, 108, 108, 134, 134, 134, 140, 140, 141, 162, 167, 167, 172, 172, 180, 191, 194, 194, 206, 206, 207, 212, 217, 219, 219, 224, 224, 225, 246, 246, 260, 273, 273, 279, 279, 289, 290, 297, 297, 298, 303, 313, 323, 326, 326, 334, 334, 357, 357, 475, 475, 488, 488, 491, 491, 563, 563, 577, 588, 588, 589, 589, 599, 599, 610, 629, 652]}}, "density_of_states": {"bin_width_cm-1": 40, "percent_of_modes": [1, 10, 10, 8, 11, 13, 8, 9, 7, 1, 0, 4, 4, 2, 7, 4, 2]}, "mean_frequency_cm-1": 276, "mean_frequency_by_element_cm-1": {"Na": 193, "Ti": 363, "F": 289}, "debye_temperature_of_the_mean_frequency_K": 529, "widest_gap_cm-1": 106, "branch_groups": [{"branches": 45, "range_cm-1": [0, 260], "kinetic_energy_percent": {"F": 57, "Na": 36}}, {"branches": 16, "range_cm-1": [267, 341], "kinetic_energy_percent": {"F": 81, "Na": 10}}, {"branches": 2, "range_cm-1": [355, 364], "kinetic_energy_percent": {"F": 78, "Ti": 11, "Na": 11}}, {"branches": 6, "range_cm-1": [470, 496], "kinetic_energy_percent": {"F": 99}}, {"branches": 12, "range_cm-1": [542, 679], "kinetic_energy_percent": {"F": 66, "Ti": 34}}], "zero_point_energy_meV_per_atom": 51.3, "vibrational_free_energy_meV_per_atom": {"50 K": 51, "100 K": 48, "200 K": 35, "298 K": 13, "600 K": -95, "1000 K": -294}, "vibrational_entropy_J_per_K_mol_atoms": {"50 K": 2.5, "100 K": 7.8, "200 K": 17.8, "298 K": 25.6, "600 K": 41.4, "1000 K": 53.7}, "isochoric_heat_capacity_J_per_K_mol_atoms": {"50 K": 4.7, "100 K": 10.9, "200 K": 17.9, "298 K": 20.9, "600 K": 23.8, "1000 K": 24.5}, "isochoric_specific_heat_at_298_K_J_per_g_K": 0.906, "mean_on_site_force_constant_N_per_m": {"Na": 57, "Ti": 519, "F": 128}, "rms_displacement_along_one_axis_at_298_K_Å": {"Na": 0.135, "Ti": 0.116, "F": 0.152}, "rms_displacement_along_one_axis_at_0_K_Å": {"Na": 0.068, "Ti": 0.047, "F": 0.072}, "rms_displacement_by_axis_at_298_K_Å": {"Na": {"c": 0.137, "perpendicular to c": 0.134}, "Ti": {"c": 0.124, "perpendicular to c": 0.112}, "F": {"c": 0.157, "perpendicular to c": 0.149}}}, "ground_state": {"method": "r²SCAN", "program": "dft", "energy_above_hull_meV_per_atom": 0, "magnetic_order": "none"}, "notes_on_the_results": {"notes": ["For the interpolation, each force constant, apart from the dipoles' part, which is summed by Ewald's method, is shared among its pair's periodic images, with weights that fall as the seventh power of their distance, and the shares are then adjusted to meet Born and Huang's conditions of rotational invariance and zero stress. That leaves the modes at the superlattice's own wavevectors as they were calculated.", "The zone's boundary is listed only where a wave doubles the cell. The softest mode there has 64% of its kinetic energy on F, 21% on Ti and 15% on Na. F moves furthest.", "The dispersion's lines are in the reciprocal axes of the conventional cell, and run from Γ up to the wave that doubles the primitive cell. A point with * is interpolated, which is least sure for the lowest branches, and can make a real mode imaginary, or an imaginary one real. At ζ = 0 the longitudinal modes have their shift for that direction."]}, "run_times": {"this_property": ["r²SCAN single point (27 atoms, 72 k-points): 25 s on 4 vCPUs (AMD EPYC).", "r²SCAN single point, 127 runs: from 12 s (27 atoms, 72 k-points) to 56 s (54 atoms, 36 k-points) on 16 vCPUs (AMD EPYC), summing to 70 min.", "r²SCAN DFPT permittivity and Born charges with their ground state (27 atoms, 36 k-points, further k-points of its own for the field's response): 24 s on 16 vCPUs (AMD EPYC).", "phonopy, phonon spectrum and thermal properties from given force constants (27 atoms): 6 s on 4 vCPUs (AMD EPYC).", "phonopy, phonon spectrum and thermal properties from given force constants (27 atoms): 72 s on 1 vCPU (Intel Xeon).", "phonopy, phonon density of states from given force constants (27 atoms): 23 s on 1 vCPU (Intel Xeon).", "phonopy, phonon dispersion from given force constants (27 atoms): 1 s on 1 vCPU (Intel Xeon).", "Together these used 19 vCPU-hours."]}}